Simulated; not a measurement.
{"formula": "Tb2GeNbN5", "space_group": "Cmc2_1", "property": "band gap", "method": {"name": "HSE06, without phonons or spin–orbit coupling", "program": "our DFT code", "known_error": "In our tests on six semiconductors with 4f electrons in the core, HSE06's gap was narrower than the measured one, mostly an edge of absorption, by 0.35 eV on average and by up to 0.6."}, "notes": ["HSE06's band edges were sought on its k-mesh, at points where the ground state's bands lie at or near their edges, and where its own levels pointed to a narrower gap. So a place that symmetry doesn't fix is usually taken from those bands, and is only rough.", "Real 4f levels can lie within the gap, and absorb light below it.", "Coordinates of k are in the reciprocal axes of the conventional cell.", "The remaining notes are on the crystal's structure and ground state.", "Tb is calculated as trivalent, with its 4f electrons held in the core, so their moment and levels are left out. Its PAW file is pslibrary's, regenerated with an added f projector that was set by agreement with VASP."], "structure": {"cell": {"a": 3.169, "b": 13.67, "c": 10.101}, "sites": [["Tb", "4a", 0, 0.117, 0], ["Tb", "4a", 0, 0.1298, 0.4297], ["Ge", "4a", 0, 0.4915, 0.237], ["Nb", "4a", 0, 0.2251, 0.7067], ["N", "4a", 0, 0.0557, 0.6629], ["N", "4a", 0, 0.2859, 0.0691], ["N", "4a", 0, 0.2976, 0.3422], ["N", "4a", 0, 0.3695, 0.7038], ["N", "4a", 0, 0.4996, 0.4193]], "relaxed_in": "r²SCAN", "starting_structure": "a calculated one from the Alexandria database"}, "values": {"band_gap_eV": 1.04, "gap_type": "indirect", "valence_top_at": "Γ", "conduction_bottom_at": "zone-boundary point k = (0, 1, 0)", "least_direct_gap_eV": 1.32, "least_direct_gap_at": "near k = (0, 0.5, 0)"}, "ground_state": {"method": "r²SCAN", "program": "our DFT code", "energy_above_hull_meV_per_atom": 0, "band_gap_eV": 0.56, "magnetic_order_without_4f_moments": "none"}, "run_times": {"this_property": ["Our DFT code, HSE06 single point with band energies (18 atoms, 80 k-points, bands at 1 k-point): 1.7 min on 16 vCPUs (AMD EPYC).", "Our DFT code, HSE06 single point (18 atoms, 80 k-points): 4.4 min on 16 vCPUs (Intel Xeon).", "Together these used 99 vCPU-minutes."]}}